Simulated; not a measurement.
{"formula": "TlCd2NpO6", "space_group": "R3", "property": "relaxed structure and formation energy", "method": {"name": "r²SCAN", "program": "dft", "known_error": "On compounds of Pa to Cm in our tests, with or without rVV10, it missed over 50 measured formation enthalpies by 0.07 to 0.08 eV per atom and 147 volumes by 2.2% on average."}, "notes": ["A learned potential took the relaxation's first steps, and DFT finished it. No distortion of lower symmetry was looked for, except any that an order of spins or orbitals brings, so the crystal may be unstable against one.", "The values with spin–orbit coupling rest on a further run, with no atom moved. All the others leave it out. With Pa to Cm we haven't tested the coupling's effect on the formation energy against measurement, and it can differ much between functionals and between programs.", "The hull is built from a list of measured and predicted phases of these elements, in the same method. Most of those were relaxed by a learned potential and then loosely by DFT, which in a few left the potential's cell as it was.", "In our tests the cohesive energies of Th to Cm missed by up to 1 eV per atom.", "Without spin–orbit coupling, which lowers free atoms of Tl, Pb, Bi and Po, the cohesive energy is too high.", "A label such as Cd1 counts that element's sites, in the structure's order.", "The formation energy is relative to hcp Tl, hcp Cd, α-Np and O₂ molecules.", "Our list of phases has no other structure of this formula, so none was compared.", "Neptunium has no stable isotope, so this crystal is radioactive.", "Where empty 5f levels set the gap, that in r²SCAN can be far narrower than a hybrid functional's, and we haven't tested it against measurement.", "With spin–orbit coupling a gap in r²SCAN is usually too narrow, so it needn't be nearer the real one than the gap without."], "caution": "Some of these results are doubtful; see the notes after them.", "values": {"formation_energy_eV_per_atom": -1.766, "energy_above_hull_meV_per_atom": 138, "cohesive_energy_eV_per_atom": 4.33, "band_gap_eV": 0.66, "gap_is_direct": false, "least_direct_gap_eV": 0.68, "density_g_per_cm3": 8.13, "volume_Å3_per_atom": 15.58, "magnetic_order": "none", "formation_energy_with_spin_orbit_eV_per_atom": -1.788, "band_gap_with_spin_orbit_eV": 0.52, "least_direct_gap_with_spin_orbit_eV": 0.54, "dimensions_of_bonding": 3, "is_polar": true, "nearest_neighbours_Å": {"Np–O": 2.02, "Cd–O": 2.24, "Tl–O": 2.54}, "neighbours": {"Tl": "6 O (3 at 2.54 and 3 at 2.92 Å)", "Cd1": "6 O (3 at 2.25 and 3 at 2.44 Å) [CdO₆ octahedron, angles 72 to 99°]", "Cd2": "6 O (3 at 2.24 and 3 at 2.52 Å)", "Np": "6 O (3 at 2.02 and 3 at 2.04 Å) [NpO₆ octahedron, angles 85 to 96°]", "O1": "1 Np at 2.04 Å, 2 Cd at 2.24 and 2.44 Å and 1 Tl at 2.92 Å", "O2": "1 Np at 2.02 Å, 2 Cd at 2.25 and 2.52 Å and 1 Tl at 2.54 Å"}, "shortest_distances_of_other_pairs_Å": {"Cd–Np": 3.24, "Tl–Cd": 3.28}, "lowest_mixture_of_other_formulas": [{"formula": "Cd3NpO6", "space_group": "P2_1/c", "share_of_atoms": 0.5, "formation_energy_eV_per_atom": -1.993, "structure_is_by_analogy": true}, {"formula": "Tl2Np2O7", "space_group": "Imma", "share_of_atoms": 0.275, "formation_energy_eV_per_atom": -2.484, "structure_is_by_analogy": true}, {"formula": "Tl2O3", "space_group": "Ia-3", "share_of_atoms": 0.125, "formation_energy_eV_per_atom": -0.783, "structure_is_from": "the Materials Project"}, {"formula": "CdO", "space_group": "Fm-3m", "share_of_atoms": 0.1, "formation_energy_eV_per_atom": -1.257, "structure_is_from": "the Materials Project"}], "energy_above_that_mixture_meV_per_atom": 138}, "structure": {"cell": {"a": 5.816, "c": 15.953}, "sites": [["Tl", "3a", 0, 0, 0], ["Cd", "3a", 0, 0, 0.2057], ["Cd", "3a", 0, 0, 0.7299], ["Np", "3a", 0, 0, 0.5269], ["O", "9b", 0.013, 0.3063, 0.461], ["O", "9b", 0.0911, 0.7159, 0.2734]], "relaxed_in": "r²SCAN", "before_relaxation": {"source": "a calculated one from the Alexandria database", "space_group": "R3", "cell": {"a": 5.888, "c": 16.219}, "sites": [["Tl", "3a", 0, 0, 0], ["Cd", "3a", 0, 0, 0.2057], ["Cd", "3a", 0, 0, 0.7278], ["Np", "3a", 0, 0, 0.5236], ["O", "9b", 0.0121, 0.3027, 0.4575], ["O", "9b", 0.0858, 0.7073, 0.2692]]}}, "notes_on_the_results": {"notes": ["With a gap as narrow as this crystal's, r²SCAN can put the wrong valley lowest, as it does in Ge.", "Through its 6 O, Tl shares a face with 1 Cd, edges with 3 Cd, and corners with 3 Cd and 6 Np. Through its 6 O, Cd1 shares a face with 1 Tl, edges with 3 Np, and corners with 3 Tl and 6 Cd (Cd–O–Cd 120 to 144°). Through its 6 O, Cd2 shares a face with 1 Np, edges with 3 Tl, and corners with 6 Cd (Cd–O–Cd 120 to 144°) and 3 Np. Through its 6 O, Np shares a face with 1 Cd, edges with 3 Cd, and corners with 6 Tl and 3 Cd.", "No moments survive from a start with parallel spins.", "The band gap is indirect, from the zone-boundary point k = (0.5, 0, 0.5) to Γ. The least direct gap lies at the zone-boundary point k = (0.5, 0, 0.5). Here k is in the reciprocal axes of the conventional cell.", "Spin–orbit coupling changes the gap by at most a third, and on average narrows the direct gaps by under a third of the least one, so the bands are taken not to be inverted by it."]}, "run_times": {"relaxation_and_ground_state": ["The learned potential PET-OMat, first guess at the structure, which DFT may not use (10 atoms): 6 s on 4 vCPUs (AMD EPYC).", "r²SCAN single point, 4 runs (10 atoms): from 8 s (98 k-points) to 51 s (320 k-points) on 4 vCPUs, summing to 2.0 min.", "r²SCAN single point (10 atoms, 4×4×4 k-mesh, spin-polarised): 28 s on 16 vCPUs (Intel Xeon).", "r²SCAN relaxation (10 atoms, 5×5×5 k-mesh, 9 steps): 33 s on 16 vCPUs (Intel Xeon).", "r²SCAN single point with band energies (10 atoms, 162 k-points, bands at 146 k-points): 18 s on 16 vCPUs (Intel Xeon).", "r²SCAN single point with band energies (10 atoms, 162 k-points, bands at 26 k-points): 40 s on 4 vCPUs (Intel Xeon).", "r²SCAN+SOC single point with band energies, 2 runs (10 atoms, 98 k-points): 16 s (bands at 10 k-points) and 2.1 min (with a search for the band edges over many further k-points) on 16 vCPUs (Intel Xeon).", "Together these used 70 vCPU-minutes."]}}